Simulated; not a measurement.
{"layers_of": "Cp", "formula": "C5H5", "series": "Only the coverage changes.", "abbreviations": {"Cp": "cyclopentadienyl, C5H5"}, "face": "tetragonal MoSi₂(112)", "about": "Part of a network of reactions for the thermal atomic layer deposition of MoSi2 on itself. The slab was cut from the crystal at rev-vdW-DF2's lattice (a = 3.215, c = 7.867 Å), and is 8.3 Å thick, with its lowest 57% of atoms held and Si outermost. In rev-vdW-DF2 it had the lowest surface energy of 19 endings of 9 low-index faces that aren't polar, each in its smallest cell, at chemical potentials midway between those of the film's equilibria with its two neighbouring solids. In rev-vdW-DF2's tests of this slab with Cl, CO and an adatom, a finer k-mesh than the energies' moved an energy of adsorption by up to 0.02 eV (1.8%), a wider cell (where the site was the same) by 0.03 eV (2.3%), and more held layers by 0.09 eV (7.4%), where the percentages are of those energies' mean size. Its outer atoms shift off their symmetric places, in patterns that lie within 0.02 eV a cell of one another. The film is taken to be this form of the crystal, though it may grow in another, or be amorphous.", "method": "Plane-wave PAW DFT in our DFT code. rev-vdW-DF2 made the structures and vibrations, from starts that learned potentials proposed, and r²SCAN+rVV10, optB88-vdW and RPBE are single points on those structures. optB88-vdW is close kin to rev-vdW-DF2, so their agreement shows little. RPBE has no dispersion, so it binds large fragments too weakly, to the slab and to each other. A star marks what is adsorbed. Energies are electronic, with no zero-point energy unless they say so. PET-MAD ran with D3 dispersion. The slab is Mo24Si60, with its lowest 48 atoms held, in a cell of 1.24 nm² by 27.5 Å, with a dipole correction. Its k-mesh is 2×2 shifted for structures and 3×3 for energies, which are extrapolated from a Gaussian smearing of 0.2 eV. Each energy had a search for lower electronic states. rev-vdW-DF2's also tested for a magnet, and the other methods have spin only where it found one. Each layer is the lowest that was found with every copy whole and touching the slab, and with no atom of the slab over about 1.8 Å from its site. It has to repeat with the cell, so an order that doesn't fit is missed. Copies may not come within bonding distance, of about 1.25 single bonds, except by metal, Si or B atoms, or as bare P. Nothing here tests a layer against breaking up, or against a compound of the film. The cell holds only a few copies, and some counts can't pack evenly in it. So where the binding jumps, and by how much, depends on the cell as well as on the ligand. ", "known_errors": ["Against 9 binding energies of H, O and small molecules on Ru, Rh and Ir, derived from measurements, the mean absolute error was 0.33 eV (29% of the mean size) in rev-vdW-DF2, 0.49 (43%) in r²SCAN+rVV10, 0.33 (29%) in optB88-vdW and 0.29 (25%) in RPBE. In rev-vdW-DF2, all of them were too strong. RPBE's error is mostly that of NH₃ and two alkanes, which it binds too weakly or not at all. In rev-vdW-DF2, 7 differences between them of over 0.2 eV (0.61 on average) were 25% off, and 100% had the right sign. So rev-vdW-DF2 missed our pass mark (0.2 eV and 25%, with differences under 50% off and 85% right in sign). Trends between faces are barely tested. No measured case had a halogen, a precursor or a large ligand, or was on Mo or a compound.", "Against the 7 densest layers seen in vacuum on Ru and Rh, the mean absolute error was 0.10 of a layer (17% of the mean size) in rev-vdW-DF2, 0.14 (23%) in r²SCAN+rVV10, 0.10 (17%) in optB88-vdW and 0.08 (14%) in RPBE. Ours end where one more molecule binds by under 30 kT, partly at assumed temperatures, and Cl's and Br's were 56% and 31% too dense in rev-vdW-DF2, though slow sticking may limit the measured ones. Against 2 measured falls of binding with coverage on Ru, the mean absolute error was 0.18 eV (41% of the mean size) in rev-vdW-DF2, 0.15 (34%) in r²SCAN+rVV10, 0.18 (40%) in optB88-vdW and 0.07 (16%) in RPBE. So rev-vdW-DF2 met our pass mark (20% in the layers, and 0.2 eV and 50% in the falls). No measured case was of a large ligand, or on Mo or a compound.", "For 42 random fragments and faces, a search twice as long from another seed differed by 0.010 eV a copy on average over 216 counts (4% of their mean change with coverage), and 0.24 at worst, where no atom of the slab had moved by over 0.8 Å. Where one had, it was 0.037 eV a copy on average over 69 counts (11% of their mean change with coverage), and 0.23 at worst.", "In 54 random cases with no spin in the narrower cells, VASP's r²SCAN+rVV10 gave the changes in a copy's mean energy with coverage within 0.011 eV of this program's on average (2.4% of their mean size), and 0.05 eV at worst."], "search": "At each count the learned potential PET-MAD began 80 to 96 relaxations, of ordered and random arrangements and of changes to the lowest. Another learned potential also ranked the lowest, with short anneals. DFT relaxed up to 5 of each count, and a lower one may exist.", "reaction": "5 CH4(g) → (Cp)* + 7.5 H2(g)", "how_to_read": "A further copy's energy is the mean for those added since the row before. Structures have z from the clean slab's highest atom, and leave out H. Distances between copies leave out H.", "clean_face_in_rev-vdW-DF2": {"sides_Å": [[12.86, 0.0], [-3.22, 9.64]], "repeats_of_its_smallest_cell": 6, "work_function_eV": 4.58, "highest_atoms_Å": "Si 4.80 4.79 -1.60; Si 8.02 1.57 -1.60; Si 11.23 4.79 -1.60; Si 1.59 1.57 -1.60; Si 1.59 8.00 -1.60; Si 8.01 8.00 -1.60; Mo 7.24 4.02 -1.16; Mo 10.45 0.81 -1.16; Mo 0.81 4.02 -1.16; Mo 4.02 0.81 -1.16; Mo 4.02 7.24 -1.16; Mo -2.41 7.24 -1.16; Si 6.43 6.37 -0.47; Si 9.65 3.15 -0.47; Si 0.00 6.37 -0.47; Si 3.22 3.15 -0.47; Si 3.21 9.58 -0.47; Si 9.64 9.58 -0.47; Si 5.81 2.31 0.00; Si 5.81 8.74 0.00; Si -0.62 2.31 0.00; Si -0.62 8.74 0.00; Si 2.60 5.52 0.00; Si 9.03 5.52 0.00"}, "layers": [{"copies": 1, "per_nm²": 0.8, "each_further_copy_eV": {"rev-vdW-DF2": 4.96, "r²SCAN+rVV10": 5.67, "optB88-vdW": 4.93, "RPBE": 6.44, "range": "1.51 eV, 27% of their mean size (0.74 eV without RPBE)", "signs": "agree"}, "in_rev-vdW-DF2": {"copies_by_their_bonds": {"C to 1 Si (×3)": 1}, "bonds_to_the_slab_Å": {"C–Si": "1.94 to 1.99"}, "mean_bader_charge_e": -1.6, "work_function_eV": 4.24, "largest_move_of_a_slab_atom_Å": 0.33, "structure_Å": "C -1.02 4.46 2.24; C -1.98 5.41 2.24; C -3.31 4.89 1.81; C -3.02 3.41 1.48; C -1.53 3.12 1.81"}}, {"copies": 2, "per_nm²": 1.6, "each_further_copy_eV": {"rev-vdW-DF2": 5.16, "r²SCAN+rVV10": 5.9, "optB88-vdW": 5.04, "RPBE": 6.52, "range": "1.48 eV, 26% of their mean size (0.86 eV without RPBE)", "signs": "agree"}, "mean_of_all_copies_eV": {"rev-vdW-DF2": 5.06, "r²SCAN+rVV10": 5.79, "optB88-vdW": 4.98, "RPBE": 6.48}, "in_rev-vdW-DF2": {"copies_by_their_bonds": {"C to 1 Si (×3)": 1, "C to 1 Si": 1}, "bonds_to_the_slab_Å": {"C–Si": "1.95 to 2.00"}, "to_the_nearest_other_copy_Å": "3.87", "mean_bader_charge_e": -1.11, "work_function_eV": 4.36, "largest_move_of_a_slab_atom_Å": 0.37, "structure_Å": "C 5.41 4.38 2.28; C 4.46 5.34 2.30; C 3.13 4.84 1.84; C 3.41 3.36 1.50; C 4.90 3.06 1.82; C 5.59 9.04 2.13; C 6.92 8.53 2.52; C 7.70 9.59 2.90; C 6.90 10.79 2.87; C 5.63 10.48 2.46"}}, {"copies": 3, "per_nm²": 2.4, "each_further_copy_eV": {"rev-vdW-DF2": 5.21, "r²SCAN+rVV10": 5.97, "optB88-vdW": 5.08, "RPBE": 6.61, "range": "1.53 eV, 27% of their mean size (0.89 eV without RPBE)", "signs": "agree"}, "mean_of_all_copies_eV": {"rev-vdW-DF2": 5.11, "r²SCAN+rVV10": 5.85, "optB88-vdW": 5.02, "RPBE": 6.52}, "in_rev-vdW-DF2": {"copies_by_their_bonds": {"C to 1 Si": 2, "C to 1 Si (×3)": 1}, "bonds_to_the_slab_Å": {"C–Si": "1.95 to 2.00"}, "to_the_nearest_other_copy_Å": "3.89 to 3.90", "mean_bader_charge_e": -0.94, "work_function_eV": 4.42, "largest_move_of_a_slab_atom_Å": 0.38, "structure_Å": "C 5.44 4.36 2.28; C 4.50 5.33 2.28; C 3.16 4.85 1.84; C 3.42 3.35 1.52; C 4.91 3.04 1.82; C 5.54 9.08 2.13; C 6.90 8.73 2.58; C 7.53 9.87 2.98; C 6.60 10.98 2.90; C 5.40 10.52 2.44; C -0.79 8.76 2.13; C -1.96 7.95 2.51; C -1.52 6.73 2.95; C -0.08 6.72 2.94; C 0.38 7.92 2.48"}}, {"copies": 4, "per_nm²": 3.2, "each_further_copy_eV": {"rev-vdW-DF2": 5.12, "r²SCAN+rVV10": 5.78, "optB88-vdW": 4.92, "RPBE": 6.44, "range": "1.52 eV, 27% of their mean size (0.86 eV without RPBE)", "signs": "agree"}, "mean_of_all_copies_eV": {"rev-vdW-DF2": 5.11, "r²SCAN+rVV10": 5.83, "optB88-vdW": 4.99, "RPBE": 6.5}, "in_rev-vdW-DF2": {"copies_by_their_bonds": {"C to 1 Si": 4}, "bonds_to_the_slab_Å": {"C–Si": "1.96 to 1.99"}, "to_the_nearest_other_copy_Å": "3.48 to 3.50", "mean_bader_charge_e": -0.6, "work_function_eV": 4.54, "largest_move_of_a_slab_atom_Å": 0.23, "structure_Å": "C 1.34 4.67 2.58; C 1.70 3.40 2.93; C 3.14 3.26 2.77; C 3.65 4.46 2.32; C 2.53 5.41 2.12; C 6.74 7.85 3.56; C 5.33 7.53 3.63; C 4.65 8.34 2.77; C 5.62 9.20 2.06; C 6.94 8.84 2.65; C -1.76 8.33 2.77; C -0.80 9.19 2.06; C 0.52 8.86 2.65; C 0.34 7.86 3.56; C -1.07 7.53 3.63; C 8.95 5.41 2.12; C 7.78 4.65 2.59; C 8.18 3.39 2.94; C 9.61 3.29 2.78; C 10.09 4.49 2.32"}}, {"copies": 5, "per_nm²": 4.0, "each_further_copy_eV": {"rev-vdW-DF2": 5.76, "r²SCAN+rVV10": 6.44, "optB88-vdW": 5.57, "RPBE": 7.48, "range": "1.91 eV, 30% of their mean size (0.87 eV without RPBE)", "signs": "agree"}, "mean_of_all_copies_eV": {"rev-vdW-DF2": 5.24, "r²SCAN+rVV10": 5.95, "optB88-vdW": 5.11, "RPBE": 6.7}, "in_rev-vdW-DF2": {"copies_by_their_bonds": {"C to 1 Si": 5}, "bonds_to_the_slab_Å": {"C–Si": "1.94 to 1.97"}, "to_the_nearest_other_copy_Å": "3.27 to 3.39", "mean_bader_charge_e": -0.61, "work_function_eV": 4.58, "largest_move_of_a_slab_atom_Å": 0.44, "structure_Å": "C 4.92 2.22 3.96; C 5.37 3.59 3.81; C 6.12 3.70 2.68; C 6.20 2.36 2.03; C 5.41 1.48 2.93; C 11.91 2.87 2.09; C 11.01 1.94 2.79; C 9.91 2.63 3.24; C 10.08 4.03 2.90; C 11.27 4.19 2.24; C 2.71 5.64 2.07; C 1.90 6.78 2.59; C 1.04 6.32 3.54; C 1.26 4.89 3.71; C 2.23 4.48 2.86; C 10.22 8.79 3.62; C 10.71 10.16 3.60; C 11.74 10.24 2.71; C 11.96 8.91 2.10; C 10.94 8.04 2.74; C 4.82 8.39 2.92; C 5.87 8.95 2.06; C 7.07 8.13 2.35; C 6.72 7.16 3.25; C 5.33 7.33 3.61"}}, {"copies": 6, "per_nm²": 4.8, "each_further_copy_eV": {"rev-vdW-DF2": 6.72, "r²SCAN+rVV10": 7.46, "optB88-vdW": 6.53, "RPBE": 8.47, "range": "1.94 eV, 27% of their mean size (0.93 eV without RPBE)", "signs": "agree"}, "mean_of_all_copies_eV": {"rev-vdW-DF2": 5.49, "r²SCAN+rVV10": 6.2, "optB88-vdW": 5.34, "RPBE": 6.99}, "in_rev-vdW-DF2": {"copies_by_their_bonds": {"C to 1 Si": 6}, "bonds_to_the_slab_Å": {"C–Si": "1.93 to 1.95"}, "to_the_nearest_other_copy_Å": "2.96 to 2.98", "mean_bader_charge_e": -0.61, "work_function_eV": 4.44, "largest_move_of_a_slab_atom_Å": 0.28, "structure_Å": "C -1.65 1.98 2.97; C -0.73 2.69 2.05; C 0.59 2.62 2.72; C 0.44 1.97 3.91; C -0.95 1.58 4.06; C 8.16 5.54 3.09; C 9.07 6.04 2.03; C 10.42 5.63 2.51; C 10.29 4.98 3.70; C 8.89 4.94 4.06; C 4.19 8.95 2.74; C 5.47 9.25 2.05; C 6.50 8.61 2.92; C 5.87 8.03 3.98; C 4.44 8.25 3.87; C 4.77 1.99 2.97; C 5.69 2.70 2.04; C 7.01 2.63 2.73; C 6.86 1.99 3.91; C 5.47 1.59 4.06; C 1.75 5.51 3.09; C 2.65 6.03 2.03; C 4.01 5.65 2.50; C 3.90 5.00 3.69; C 2.50 4.92 4.06; C -2.23 8.93 2.75; C -0.95 9.24 2.05; C 0.09 8.60 2.91; C -0.53 8.01 3.97; C -1.96 8.22 3.88"}}, {"copies": 7, "per_nm²": 5.6, "mean_of_all_copies_eV": {"rev-vdW-DF2": 5.97, "r²SCAN+rVV10": 6.7, "optB88-vdW": 5.85, "RPBE": 7.7}, "in_rev-vdW-DF2": {"copies_by_their_bonds": {"C to 1 Si": 6, "C to 1 Mo; C to 1 Si (×2)": 1}, "bonds_to_the_slab_Å": {"C–Mo": "2.50", "C–Si": "1.87 to 2.00"}, "to_the_nearest_other_copy_Å": "2.84 to 2.96", "mean_bader_charge_e": -0.72, "work_function_eV": 4.31, "largest_move_of_a_slab_atom_Å": 1.27, "structure_Å": "C 11.03 1.72 2.64; C 12.01 2.63 2.01; C 13.15 2.65 2.97; C 12.82 1.89 4.05; C 11.52 1.29 3.83; C 4.44 0.81 1.36; C 5.65 1.72 1.47; C 6.76 0.75 1.19; C 6.29 -0.46 1.93; C 4.93 -0.42 1.97; C 0.63 5.75 2.55; C 1.94 6.14 1.98; C 2.80 6.34 3.17; C 2.05 6.15 4.30; C 0.70 5.78 3.91; C 8.49 3.96 2.62; C 9.15 5.20 2.12; C 10.30 5.37 3.06; C 10.22 4.44 4.05; C 9.10 3.56 3.77; C 3.56 3.58 2.59; C 4.79 4.32 2.23; C 5.60 4.22 3.46; C 4.95 3.44 4.38; C 3.68 3.03 3.83; C -2.93 8.57 2.45; C -1.63 9.25 2.15; C -0.92 9.18 3.46; C -1.74 8.60 4.39; C -2.98 8.21 3.75; C 6.27 8.58 2.20; C 5.60 9.40 3.27; C 5.43 8.64 4.38; C 5.90 7.29 4.11; C 6.36 7.24 2.84"}}], "denser_layers": "The search stopped once further copies bound over 3.5 eV more weakly than a lone one on PET-MAD. Beyond 6 in the cell further copies bind over 3.5 eV more weakly than a lone one in rev-vdW-DF2, so those rows are forced packings. A real layer may saturate well before that, or take up more by rebuilding the face further.", "whether_the_methods_agree_on_further_copies": {"margin_eV": 0.05, "on_each_member's_sign": {"agree": 6, "disagree": 0}, "on_each_pair's_order": {"agree": 12, "disagree": 0, "too_close_to_tell": 3}}, "doubts": ["Some of these results are doubtful; see the notes after them."], "notes_on_the_results": {"doubts": ["With 7 in the cell, atoms of the slab move by up to 1.3 Å, which the listed structures don't show. So those energies include a lifting of atoms or a rebuilding of the face, which wasn't searched for itself. They can lie several eV a cell above the lowest, so no further copy's energy is listed between such a row and the next."]}, "run_times": ["a search for a fragment's layers with the learned potential PET-MAD (164 atoms): 4,582 s on 16 vCPUs (AMD EPYC).", "anneals by molecular dynamics, and relaxations with a learned potential, and not DFT, 7 runs (94 to 154 atoms): 49 to 116 s each on one shared H100.", "relaxations with a learned potential, and not DFT, 7 runs (94 to 154 atoms): 1 to 3 s each on one shared H100.", "rev-vdW-DF2 relaxation of a slab in our DFT code, 29 runs (84 to 154 atoms): 23 to 821 s each on 16 vCPUs (AMD EPYC, Intel Xeon).", "rev-vdW-DF2 single point on a slab in our DFT code, with a search for lower electronic states, 9 runs (84 to 154 atoms): 18 to 705 s each on 16 vCPUs (AMD EPYC, Intel Xeon).", "r²SCAN+rVV10 single point on a slab in our DFT code, with a search for lower electronic states, 8 runs (84 to 154 atoms): 99 to 243 s each on 16 vCPUs (AMD EPYC, Intel Xeon).", "optB88-vdW single point on a slab in our DFT code, with a search for lower electronic states, 8 runs (84 to 154 atoms): 34 to 69 s each on 16 vCPUs (AMD EPYC, Intel Xeon).", "RPBE single point on a slab in our DFT code, with a search for lower electronic states, 8 runs (84 to 154 atoms): 23 to 79 s each on 16 vCPUs (AMD EPYC, Intel Xeon)."]}